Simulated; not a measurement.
{"formula": "K2CuIn3Se6", "space_group": "C2/c", "property": "a calculation that gave no result", "of": "a U for most anions' p and metals' d shells, and the gap", "method": {"name": "ACBN0, starting from the crystal as relaxed in r²SCAN+rVV10", "program": "Octopus 16.4", "in_general": "ACBN0 gives most anions' p shells and most metals' filled or filling d shells a U, from their Hartree–Fock energy, self-consistently in PBEsol without spin–orbit coupling. Its orbitals aren't orthogonalised, which can change gaps by 1 eV. A magnet starts from its ground state's order, and its orbitals' states aren't searched. On 67 crystals, four magnetic, our tests missed measured gaps by 0.5 eV on average, and by up to 2.4. Our own scripts read the gaps from them."}, "notes": ["Its times may leave out other runs that it had begun."], "structure": {"cell": {"a": 11.464, "b": 11.473, "c": 21.231, "beta": 97.87}, "sites": [["K", "8f", 0.0696, 0.1747, 0.0838], ["K", "8f", 0.1538, 0.451, 0.4162], ["Cu", "8f", 0.25, 0.1869, 0.75], ["In", "4e", 0, 0.0613, 0.25], ["In", "4e", 0, 0.5647, 0.25], ["In", "8f", 0.0346, 0.1869, 0.8859], ["In", "8f", 0.2154, 0.437, 0.6138], ["Se", "8f", 0.061, 0.3217, 0.5381], ["Se", "8f", 0.1037, 0.4218, 0.1794], ["Se", "8f", 0.1247, 0.0595, 0.68], ["Se", "8f", 0.1395, 0.2042, 0.3206], ["Se", "8f", 0.1602, 0.3145, 0.82], ["Se", "8f", 0.1686, 0.0521, 0.962]], "relaxed_in": "r²SCAN+rVV10", "starting_structure": "a measured one from the Crystallography Open Database"}, "notes_on_the_results": {"notes": ["The calculation was stopped at our limit on time or memory, which doesn't show that ACBN0 fails here."]}, "run_times": {"this_calculation": ["Octopus, PBEsol ACBN0 self-consistent DFT+U ground state, unfinished (48 atoms, 2×2×2 k-mesh, 68×48×126 real-space grid): 1.7 h on 60 vCPUs (Intel Xeon)."]}}